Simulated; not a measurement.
{"material": "amorphous SiO₂/largely crystalline HfO₂ with an oxide layer of 75% Ti and 25% Nb", "family": "dipole layers between amorphous silica and largely crystalline hafnia", "design": {"dopant": "Ti", "codopant": "Nb", "share": 25}, "added_cations_1e14_per_cm2": {"Nb": 1.81, "Ti": 5.44}, "method": "Learned potentials made this structure. NEP89 quenched the two films, and PET-MAD relaxed them, and then, with every mass set to 25 u, melted the middle of the stack at 5000 K, held it at 3200 K for 4.5 ps, cooled it to 1400 K in 9 ps and then to 100 K, and relaxed it. r²SCAN at 500 eV (PAW, Γ point, dipole correction) then relaxed it for up to 12 steps, towards 0.12 eV/Å. Atoms tagged 0 stayed where the potentials put them, and those tagged 2 moved as one body. The undoped stacks' and crystalline oxides' values were calculated beforehand in the DFT code, with the same PAW files. A threshold shift is the vacuum step of a blank, which is the same stack with a layer of HfO₂, less this stack's.", "check_against_measurements": "This method missed its check: for six elements, differences between mean shifts were 0.32 V off, where 0.25 was allowed and predicting no change gives 0.44. That supports a large change's direction, and not its size. The other quantities are unchecked. No measured shift was compared for Nb. Measured with Ti alone, in other stacks: about +0.25 V for 1 nm of its oxide (Maeng et al., Applied Physics Letters 96, 082905, 2010).", "limits": "There is no silicon channel, gate metal or fixed charge, and the layer was put at the interface by hand. The potentials have no explicit long-range electrostatics. PET-MAD's energies favour large dipoles more than r²SCAN's do, so it probably exaggerates differences between layers. The slab's free faces can set its gap. The melt's height is fixed by an assumed volume for each oxide, which the added thickness mostly repeats.", "note": "This is one small glass. Its step scatters from glass to glass by 0.6 to 1.2 V, depending on the layer, so only the mean of many is a prediction. A state's shares are as the DFT code divides it among the atoms, and another division would give other shares.", "zero_of_the_shifts": "The blank only adds HfO₂ to HfO₂, which should shift nothing, yet its vacuum step lies 0.26 ± 0.05 V from that of the stack with no layer, for an unknown cause. So the zero of these shifts is unsure by about that much, and those from the blank were mostly more negative than the measured ones. This layer's mean shift is negative from the blank and positive from the stack with no layer, so the calculation doesn't show which way it moves a threshold.", "threshold_shift_of_all_cells_V": {"mean": -0.107, "standard_error": 0.066, "cells": 125, "mean_from_the_stack_with_no_layer": 0.155}, "r2SCAN": {"vacuum_step_hafnia_less_silica_eV": -1.8, "slab_gap_eV": 3.434, "highest_filled_state_shares": {"Si": 0.0, "O": 0.94, "Hf": 0.03, "Ti": 0.02, "Nb": 0.01}, "lowest_empty_state_shares": {"Si": 0.0, "O": 0.3, "Hf": 0.06, "Ti": 0.06, "Nb": 0.58}, "threshold_shift_V": -0.342, "largest_force_left_eV_per_angstrom": 0.095, "dopants": {"Nb": {"effective_coordination_number": 5.41, "oxygen_bond_angstrom": 1.952, "share_of_its_oxygens_on_Si": 0.1, "share_of_its_oxygens_on_Hf": 0.8}, "Ti": {"effective_coordination_number": 4.39, "oxygen_bond_angstrom": 1.866, "share_of_its_oxygens_on_Si": 0.38, "share_of_its_oxygens_on_Hf": 0.54}}, "Si_O_Si_bridges": 42, "oxygens_on_one_Si": 12, "O_O_bonds": 0}, "structure_from_the_learned_potentials": {"cell_angstrom": [10.5, 10.5, 29.0], "elements": "Si Si O O O Si O Si Si O O Si O O Si O O O O O O Si O O Si Si Si Si O O O Si O O O O Si O Si O O O O O Si O O O Si O O Si O Si O O Si O O O Si O Si O O O O O Si O Si O Hf O Hf O O O O O O O O O Hf Hf Hf Hf O O O O O O O Hf Hf Hf O O O O O Hf Hf O O O O Hf O Hf O O O Hf O Hf Hf O Hf O O Hf O O O O Hf Hf Hf O Hf O O O O O Hf O Hf O O O O Ti O O O O O Ti O O Ti O Nb Ti Ti O Nb O O O O O Ti O O", "tags": "1101001110111000010010110100001001100010000000110111110001011111001110111111111111212121212221121122212222212222121221221212122121211121211112221111111111111111111111111", "positions_angstrom": [[10.178, 3.39, 12.281], [5.676, 7.506, 9.382], [6.332, 1.3, 5.103], [6.995, 5.036, 11.264], [5.314, 8.679, 8.31], [4.929, 1.329, 5.956], [2.561, 10.357, 11.566], [8.275, 4.986, 10.252], [1.02, 9.967, 11.288], [9.841, 3.925, 6.83], [9.831, 6.4, 15.591], [9.914, 0.764, 13.585], [0.994, 2.843, 11.504], [1.359, 10.039, 5.349], [8.41, 9.022, 7.297], [3.289, 8.158, 5.53], [5.456, 6.79, 6.326], [9.41, 4.284, 11.189], [3.045, 9.826, 7.542], [9.927, 9.384, 6.868], [4.555, 6.473, 9.874], [8.284, 3.799, 7.291], [4.548, 1.51, 11.916], [9.364, 2.047, 12.74], [10.483, 0.13, 5.994], [1.863, 7.078, 11.153], [7.74, 1.018, 5.877], [6.879, 6.454, 7.02], [4.402, 2.863, 6.036], [0.426, 1.409, 6.865], [0.507, 0.562, 10.171], [3.821, 6.833, 6.309], [3.861, 0.31, 5.266], [1.516, 6.183, 12.488], [0.081, 4.166, 13.659], [8.003, 7.577, 6.692], [0.567, 2.962, 7.256], [3.082, 6.84, 7.787], [1.157, 2.078, 10.088], [7.867, 2.301, 6.864], [8.279, 9.181, 8.889], [9.19, 0.723, 5.123], [6.716, 6.516, 8.64], [3.444, 5.372, 5.682], [4.472, 10.071, 8.316], [1.948, 3.514, 6.682], [4.687, 8.994, 16.285], [4.468, 10.448, 9.852], [2.856, 9.693, 5.912], [6.026, 7.016, 17.009], [5.739, 2.069, 14.084], [3.386, 5.818, 8.978], [6.57, 8.136, 10.533], [5.943, 2.022, 15.7], [8.104, 3.951, 8.883], [0.556, 2.949, 8.874], [3.469, 4.04, 6.632], [9.746, 9.974, 16.606], [7.447, 10.14, 6.659], [6.341, 10.243, 12.812], [5.19, 0.813, 13.22], [2.772, 1.921, 9.917], [3.905, 10.313, 15.681], [2.077, 5.968, 9.943], [3.98, 4.497, 8.137], [5.157, 0.792, 7.49], [3.292, 7.661, 11.766], [0.291, 10.256, 12.683], [3.58, 0.849, 10.828], [7.414, 4.981, 6.596], [8.187, 8.134, 10.22], [0.95, 8.392, 10.799], [7.688, 6.436, 19.612], [0.913, 10.279, 18.334], [7.545, 1.118, 19.817], [2.33, 10.272, 16.04], [7.582, 2.501, 18.387], [4.142, 5.222, 17.83], [4.619, 5.336, 13.14], [1.953, 2.321, 16.9], [3.684, 7.744, 18.276], [7.706, 4.98, 17.947], [2.331, 9.526, 23.889], [5.844, 2.552, 20.251], [2.328, 2.842, 22.363], [2.471, 3.91, 18.046], [5.828, 8.09, 22.369], [9.577, 8.995, 18.463], [4.079, 6.687, 21.883], [7.333, 1.207, 15.926], [9.33, 9.522, 23.894], [7.578, 9.209, 22.076], [2.328, 1.465, 23.836], [9.314, 7.779, 20.25], [10.283, 2.038, 18.07], [4.081, 0.176, 23.46], [4.129, 6.882, 16.52], [5.903, 3.768, 18.408], [2.329, 6.716, 23.838], [0.579, 9.209, 22.073], [0.582, 6.688, 21.882], [5.879, 7.852, 19.93], [0.579, 3.959, 22.07], [5.829, 2.842, 22.363], [7.58, 0.175, 23.462], [2.326, 4.274, 23.89], [7.577, 6.689, 21.882], [4.135, 2.729, 18.43], [4.078, 1.438, 21.879], [7.579, 5.425, 23.462], [0.581, 1.437, 21.878], [9.329, 2.841, 22.363], [9.364, 2.594, 20.256], [5.83, 4.27, 23.892], [0.522, 4.627, 18.443], [4.078, 5.426, 23.464], [7.58, 1.437, 21.879], [5.575, 9.103, 18.3], [0.58, 5.425, 23.461], [9.329, 6.712, 23.836], [0.542, 1.223, 19.8], [4.079, 3.96, 22.075], [2.387, 7.794, 20.335], [9.329, 8.091, 22.367], [3.814, 10.194, 18.46], [4.082, 9.212, 22.072], [9.329, 1.461, 23.832], [9.252, 5.197, 19.936], [2.33, 8.092, 22.366], [4.015, 1.262, 19.791], [0.58, 0.176, 23.459], [5.88, 5.305, 19.817], [4.118, 6.378, 19.773], [9.256, 10.486, 19.839], [5.828, 9.52, 23.897], [3.201, 7.184, 14.824], [9.33, 4.272, 23.89], [2.288, 10.47, 20.331], [7.801, 6.516, 16.099], [5.886, 3.442, 16.411], [0.606, 6.286, 19.784], [5.83, 1.46, 23.83], [7.58, 3.96, 22.073], [5.826, 6.711, 23.838], [7.263, 5.373, 14.54], [0.942, 0.911, 16.521], [8.47, 7.365, 17.935], [0.225, 1.305, 14.875], [8.683, 10.309, 14.062], [2.447, 5.282, 19.796], [1.935, 4.968, 16.231], [6.411, 5.628, 12.943], [0.77, 7.785, 18.443], [5.838, 0.074, 19.75], [7.546, 8.95, 13.108], [4.098, 10.46, 14.074], [9.278, 3.689, 18.461], [8.098, 10.072, 15.952], [3.231, 6.516, 13.171], [4.754, 1.062, 16.305], [0.219, 4.813, 15.444], [6.58, 7.409, 12.989], [7.447, 9.769, 17.834], [9.543, 3.824, 16.433], [8.68, 8.78, 11.631], [7.639, 8.378, 15.188], [2.304, 9.165, 19.013], [8.783, 6.585, 10.036], [2.176, 2.526, 20.02]]}, "structure_after_r2SCAN": {"cell_angstrom": [10.5, 10.5, 29.0], "elements": "Si Si O O O Si O Si Si O O Si O O Si O O O O O O Si O O Si Si Si Si O O O Si O O O O Si O Si O O O O O Si O O O Si O O Si O Si O O Si O O O Si O Si O O O O O Si O Si O Hf O Hf O O O O O O O O O Hf Hf Hf Hf O O O O O O O Hf Hf Hf O O O O O Hf Hf O O O O Hf O Hf O O O Hf O Hf Hf O Hf O O Hf O O O O Hf Hf Hf O Hf O O O O O Hf O Hf O O O O Ti O O O O O Ti O O Ti O Nb Ti Ti O Nb O O O O O Ti O O", "tags": "1101001110111000010010110100001001100010000000110111110001011111001110111111111111212121212221121122212222212222121221221212122121211121211112221111111111111111111111111", "positions_angstrom": [[10.146, 3.35, 12.262], [5.665, 7.501, 9.374], [6.332, 1.3, 5.103], [6.978, 5.025, 11.231], [5.314, 8.679, 8.31], [4.929, 1.329, 5.956], [2.514, 10.327, 11.522], [8.272, 4.975, 10.24], [0.974, 9.947, 11.248], [9.841, 3.925, 6.83], [9.74, 6.344, 15.541], [9.833, 0.721, 13.535], [0.963, 2.792, 11.5], [1.359, 10.039, 5.349], [8.41, 9.022, 7.297], [3.289, 8.158, 5.53], [5.456, 6.79, 6.326], [9.399, 4.279, 11.192], [3.045, 9.826, 7.542], [9.927, 9.384, 6.868], [4.55, 6.465, 9.869], [8.284, 3.799, 7.291], [4.47, 1.499, 11.914], [9.302, 2.02, 12.704], [10.483, 0.13, 5.994], [1.821, 7.068, 11.115], [7.74, 1.018, 5.877], [6.879, 6.454, 7.02], [4.402, 2.863, 6.036], [0.426, 1.409, 6.865], [0.471, 0.541, 10.129], [3.821, 6.833, 6.309], [3.861, 0.31, 5.266], [1.478, 6.164, 12.442], [0.054, 4.12, 13.644], [8.003, 7.577, 6.692], [0.567, 2.962, 7.256], [3.082, 6.84, 7.787], [1.133, 2.05, 10.069], [7.867, 2.301, 6.864], [8.279, 9.181, 8.889], [9.19, 0.723, 5.123], [6.716, 6.516, 8.64], [3.444, 5.372, 5.682], [4.472, 10.071, 8.316], [1.948, 3.514, 6.682], [4.583, 8.91, 16.241], [4.458, 10.436, 9.853], [2.856, 9.693, 5.912], [5.931, 6.929, 16.953], [5.681, 2.006, 14.066], [3.382, 5.812, 8.971], [6.563, 8.126, 10.526], [5.897, 1.952, 15.673], [8.104, 3.951, 8.883], [0.556, 2.949, 8.874], [3.469, 4.04, 6.632], [9.667, 9.882, 16.555], [7.447, 10.14, 6.659], [6.256, 10.194, 12.744], [5.122, 0.768, 13.19], [2.744, 1.897, 9.89], [3.836, 10.25, 15.648], [2.058, 5.955, 9.914], [3.98, 4.497, 8.137], [5.157, 0.792, 7.49], [3.249, 7.651, 11.721], [0.24, 10.235, 12.642], [3.541, 0.827, 10.806], [7.414, 4.981, 6.596], [8.177, 8.117, 10.201], [0.897, 8.373, 10.762], [7.585, 6.342, 19.562], [0.822, 10.196, 18.28], [7.448, 1.026, 19.766], [2.262, 10.238, 16.001], [7.485, 2.421, 18.352], [4.063, 5.14, 17.8], [4.562, 5.257, 13.045], [1.848, 2.282, 16.835], [3.587, 7.662, 18.226], [7.616, 4.898, 17.911], [2.227, 9.409, 23.839], [5.748, 2.444, 20.204], [2.224, 2.724, 22.314], [2.384, 3.842, 18.006], [5.724, 7.973, 22.319], [9.483, 8.906, 18.412], [3.975, 6.57, 21.833], [7.309, 1.176, 15.892], [9.226, 9.405, 23.844], [7.474, 9.092, 22.027], [2.224, 1.348, 23.786], [9.215, 7.677, 20.198], [10.18, 1.939, 18.018], [3.977, 0.059, 23.411], [4.037, 6.789, 16.476], [5.807, 3.682, 18.37], [2.225, 6.599, 23.789], [0.475, 9.092, 22.024], [0.478, 6.571, 21.832], [5.772, 7.762, 19.87], [0.475, 3.842, 22.021], [5.725, 2.725, 22.314], [7.476, 0.058, 23.412], [2.223, 4.157, 23.84], [7.473, 6.572, 21.833], [4.034, 2.646, 18.401], [3.974, 1.321, 21.83], [7.475, 5.308, 23.412], [0.477, 1.32, 21.828], [9.225, 2.724, 22.313], [9.266, 2.49, 20.208], [5.726, 4.153, 23.843], [0.429, 4.535, 18.423], [3.975, 5.308, 23.414], [7.476, 1.32, 21.829], [5.479, 9.023, 18.237], [0.476, 5.308, 23.411], [9.226, 6.595, 23.786], [0.443, 1.13, 19.75], [3.975, 3.843, 22.026], [2.289, 7.69, 20.285], [9.225, 7.974, 22.318], [3.71, 10.114, 18.411], [3.978, 9.095, 22.022], [9.225, 1.344, 23.782], [9.143, 5.092, 19.9], [2.226, 7.975, 22.316], [3.918, 1.164, 19.742], [0.476, 0.059, 23.41], [5.785, 5.212, 19.783], [4.023, 6.288, 19.722], [9.155, 10.391, 19.783], [5.724, 9.402, 23.848], [3.164, 7.118, 14.761], [9.226, 4.155, 23.841], [2.186, 10.364, 20.293], [7.71, 6.474, 16.033], [5.797, 3.371, 16.383], [0.502, 6.186, 19.743], [5.726, 1.343, 23.781], [7.476, 3.843, 22.024], [5.722, 6.594, 23.789], [7.166, 5.303, 14.512], [0.849, 0.854, 16.484], [8.366, 7.288, 17.891], [0.13, 1.247, 14.843], [8.598, 10.263, 14.001], [2.353, 5.193, 19.755], [1.855, 4.963, 16.228], [6.348, 5.566, 12.902], [0.672, 7.69, 18.406], [5.741, -0.019, 19.69], [7.454, 8.894, 13.051], [4.037, 10.408, 14.044], [9.175, 3.608, 18.415], [8.023, 10.015, 15.898], [3.203, 6.472, 13.107], [4.739, 0.957, 16.291], [0.15, 4.768, 15.423], [6.471, 7.353, 12.974], [7.349, 9.691, 17.762], [9.474, 3.766, 16.405], [8.652, 8.732, 11.638], [7.56, 8.324, 15.124], [2.208, 9.071, 18.966], [8.781, 6.572, 10.027], [2.071, 2.427, 19.975]]}, "run_times": ["melt and quench of 2 cells with the learned potential PET-MAD, 64 runs (169 atoms): 2,472 to 5,498 s each on 4 vCPUs (AMD EPYC, Intel Xeon).", "r²SCAN relaxation, 127 runs (169 atoms): 113 to 826 s each on 16 vCPUs (AMD EPYC, Intel Xeon).", "HSE06 single point, 4 runs (169 atoms): 507 to 950 s each on 16 vCPUs (AMD EPYC, Intel Xeon)."]}